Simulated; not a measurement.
{"material": "In", "structure_type": "space group I4/mmm", "space_group": "I4/mmm (139)", "method": "Plane-wave PAW DFT, on a perfect, fully ordered crystal. r²SCAN, PBEsol and RPBE each relaxed it at 0 K within its space group, and searched its primitive cell for a lower electronic or magnetic state. Each keeps its own lattice. The main method is r²SCAN, whose lattice and moments any further method takes, with no such search. Spin–orbit coupling is left out unless it's named. The linearised Boltzmann equation was solved with harmonic phonons and their couplings from density-functional perturbation theory. It leaves out thermal expansion, anharmonicity, defects, and scattering by other electrons or by spins. A mean resistivity is that of the mean conductivity. A mean free path is the Fermi surface's ρλ over the resistivity, unless it's weighted by the current.", "lab_check": "This method passed its lab check on elemental metals. At room temperature the main method differed from the measured phonon-limited resistivities of 7 nonmagnetic cubic metals by 8% on average (6 too low), and gave no value for one hexagonal one. In the one magnet, whose scattering by spins it leaves out, it was 55% too low. It differed from less certain values for Ru by 13% on average (all too low).", "conventional_cell_by_method": {"r²SCAN": {"a_A": 3.2317, "c_A": 5.0327}, "PBEsol": {"a_A": 3.2234, "c_A": 4.9209}, "RPBE": {"a_A": 3.4027, "c_A": 4.9726}}, "primitive_cell_in_r²SCAN": {"vectors_A": [[-1.6159, 1.6159, 2.5163], [1.6159, -1.6159, 2.5163], [1.6159, 1.6159, -2.5163]], "fractional_sites": [["In", 0.0, 0.0, 0.0]]}, "by_method": {"r²SCAN": {"resistivity_uohm_cm": {"295 K": {"along a": 9.81, "along c": 10.5, "mean": 10.0}, "373 K": {"along a": 12.4, "along c": 13.3, "mean": 12.7}, "673 K": {"along a": 22.6, "along c": 24.2, "mean": 23.1}}, "at_295_K": {"mean_free_path_nm": {"along a": 7.69, "along c": 6.73}, "current_weighted_mean_free_path_nm": {"along a": 7.81, "along c": 7.43}}, "on_the_0_K_Fermi_surface": {"electron_phonon_coupling": 1.16, "transport_coupling": {"along a": 0.95, "along c": 1.09}, "log_mean_phonon_meV": 4.92, "squared_plasma_energy_eV2": {"along a": 112.0, "along c": 117.0}}}, "PBEsol": {"resistivity_uohm_cm": {"295 K": {"along a": 7.01, "along c": 7.08, "mean": 7.04}, "373 K": {"along a": 8.91, "along c": 8.99, "mean": 8.94}, "673 K": {"along a": 16.5, "along c": 16.6, "mean": 16.6}}, "at_295_K": {"mean_free_path_nm": {"along a": 10.6, "along c": 9.9}, "current_weighted_mean_free_path_nm": {"along a": 10.9, "along c": 10.5}}, "on_the_0_K_Fermi_surface": {"electron_phonon_coupling": 0.828, "transport_coupling": {"along a": 0.661, "along c": 0.699}, "log_mean_phonon_meV": 5.86, "squared_plasma_energy_eV2": {"along a": 109.0, "along c": 114.0}}}, "RPBE": {"resistivity_uohm_cm": {"295 K": {"along a": 11.3, "along c": 11.4, "mean": 11.3}, "373 K": {"along a": 14.3, "along c": 14.4, "mean": 14.3}, "673 K": {"along a": 26.1, "along c": 26.4, "mean": 26.2}}, "at_295_K": {"mean_free_path_nm": {"along a": 7.13, "along c": 7.03}, "current_weighted_mean_free_path_nm": {"along a": 7.53, "along c": 7.46}}, "on_the_0_K_Fermi_surface": {"electron_phonon_coupling": 1.11, "transport_coupling": {"along a": 0.885, "along c": 0.895}, "log_mean_phonon_meV": 4.91, "squared_plasma_energy_eV2": {"along a": 91.5, "along c": 92.3}}}, "r²SCAN with spin–orbit coupling": {"resistivity_uohm_cm": {"295 K": {"along a": 10.3, "along c": 11.1, "mean": 10.5}, "373 K": {"along a": 13.0, "along c": 14.0, "mean": 13.3}, "673 K": {"along a": 23.7, "along c": 25.5, "mean": 24.2}}, "at_295_K": {"mean_free_path_nm": {"along a": 7.46, "along c": 6.48}, "current_weighted_mean_free_path_nm": {"along a": 7.57, "along c": 7.18}}, "on_the_0_K_Fermi_surface": {"electron_phonon_coupling": 1.19, "transport_coupling": {"along a": 0.981, "along c": 1.13}, "log_mean_phonon_meV": 4.83, "squared_plasma_energy_eV2": {"along a": 109.0, "along c": 115.0}}}}, "mean_resistivity_at_295_K": {"range_across_methods_as_percent_of_their_mean": 44.0, "over_copper's_in_the_same_functional": {"r²SCAN": 6.05, "PBEsol": 4.34, "RPBE": 6.06, "r²SCAN with spin–orbit coupling": 6.34}}, "convergence_in_r²SCAN_at_295_K": {"meshes": {"electrons": [24, 24, 24], "phonons": [6, 6, 6], "scattering": [24, 24, 24]}, "compared_with": {"electrons": [36, 36, 36], "phonons": [9, 9, 9], "scattering": [34, 34, 34]}, "largest_change_of_the_resistivity_along_an_axis_percent": -0.2}, "run_times": ["r²SCAN relaxation of the crystal, with a search for lower electronic states, in the DFT code (1 atoms): 131 s on 32 vCPUs (Intel Xeon).", "PBEsol relaxation of the crystal, with a search for lower electronic states, in the DFT code (1 atoms): 42 s on 32 vCPUs (AMD EPYC).", "RPBE relaxation of the crystal, with a search for lower electronic states, in the DFT code (1 atoms): 56 s on 32 vCPUs (AMD EPYC).", "r²SCAN phonons and phonon-limited resistivity, in the DFT code, 3 runs (1 atoms): 169 to 9,938 s each on 32 vCPUs (AMD EPYC, Intel Xeon).", "PBEsol phonons and phonon-limited resistivity, in the DFT code, 2 runs (1 atoms): 128 to 402 s each on 32 vCPUs (AMD EPYC, Intel Xeon).", "RPBE phonons and phonon-limited resistivity, in the DFT code, 2 runs (1 atoms): 439 to 600 s each on 32 vCPUs (Intel Xeon).", "r²SCAN with spin–orbit coupling phonons and phonon-limited resistivity, in the DFT code, 2 runs (1 atoms): 480 to 1,511 s each on 32 vCPUs (AMD EPYC, Intel Xeon)."]}